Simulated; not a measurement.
{"formula": "Sr2TiS8O28", "space_group": "P2_1/c", "property": "refractive index and optical absorption", "method": {"name": "r²SCAN by independent particles, moved to HSE06's gap, without excitons, local fields, phonons or spin–orbit coupling", "program": "dft", "known_error": "In our tests on 54 crystals with direct gaps over 1.2 eV, it missed the refractive index measured below the gap by 3% on average, while Abbe numbers were about a quarter too high, and absorption near the edge was often only half the measured."}, "notes": ["The onsets share the error of HSE06's gap. In our tests on 25 oxides of early transition metals to which it gave 2 to 4 eV, HSE06 missed the measured gap, mostly an edge of absorption, by 0.4 eV on average, and was usually too wide.", "The remaining notes are on the crystal's structure and ground state.", "The gap in r²SCAN is typically 20 to 30% too narrow, by our tests."], "structure": {"cell": {"a": 6.975, "b": 13.24, "c": 13.461, "beta": 113.69}, "sites": [["Sr", "4e", 0.354, 0.135, 0.6572], ["Ti", "2a", 0, 0, 0], ["S", "4e", 0.1129, 0.7264, 0.5909], ["S", "4e", 0.1857, 0.5267, 0.8951], ["S", "4e", 0.2775, 0.0864, 0.2357], ["S", "4e", 0.2919, 0.1535, 0.9383], ["O", "4e", 0.0234, 0.6925, 0.0168], ["O", "4e", 0.0367, 0.0409, 0.66], ["O", "4e", 0.0592, 0.193, 0.86], ["O", "4e", 0.0994, 0.0268, 0.1537], ["O", "4e", 0.1295, 0.6328, 0.5316], ["O", "4e", 0.2265, 0.0841, 0.339], ["O", "4e", 0.2607, 0.1909, 0.2058], ["O", "4e", 0.2467, 0.0617, 0.9916], ["O", "4e", 0.2616, 0.0046, 0.5063], ["O", "4e", 0.31, 0.6009, 0.8695], ["O", "4e", 0.2973, 0.7428, 0.6862], ["O", "4e", 0.3801, 0.126, 0.8634], ["O", "4e", 0.3933, 0.2298, 0.0169], ["O", "4e", 0.4726, 0.0368, 0.2568]], "relaxed_in": "r²SCAN", "starting_structure": "a guess, made by putting other elements into another crystal's structure, and relaxing or resizing it with learned potentials"}, "values": {"refractive_index_at_long_wavelengths": 1.62, "electronic_permittivity": 2.63, "refractive_index_at_589_nm": 1.64, "refractive_index_at_589_nm_by_polarisation": {"at 13° from a": 1.63, "at 37° from c": 1.65, "along b": 1.66}, "birefringence_at_long_wavelengths": 0.024, "birefringence_at_589_nm": 0.029, "abbe_number": 36, "onset_of_direct_absorption_at_1_per_μm_eV": 4.29, "onset_above_band_gap_eV": 0.75, "onset_of_direct_absorption_at_10_per_μm_eV": 4.52, "direct_absorption_at_589_nm_per_μm": 0, "efficiency_of_an_ideal_solar_cell_0.5_μm_thick_by_direct_absorption_percent": 0.1}, "ground_state": {"method": "r²SCAN", "program": "dft", "energy_above_hull_meV_per_atom": 0, "magnetic_order": "none"}, "notes_on_the_results": {"notes": ["Every transition is moved up by 1.28 eV, which makes the least direct gap 3.53 eV, as in HSE06. That is also its band gap.", "The transition across r²SCAN's least direct gap, at Γ, is forbidden or nearly so: its Kane energy 2|p|²/m is under 0.01 eV. The first transition at that point whose mean Kane energy is 1 eV or more lies 1.19 eV higher.", "Direct absorption that is under 1 per μm, but can still matter in a thick piece, begins at the least direct gap of 3.53 eV.", "Some polarisation reaches 1 per μm at 4.27 eV, and at 4.50 eV all of them do, a spread of 0.24 eV. The first polarisation lies along b and the last at 23° from a, 90° apart.", "Up to 11 eV, the mean ε₂, smoothed by 0.1 eV, has 5 peaks, of which the lowest in energy and the most prominent are 1.8 at 4.8 eV, 0.69 at 5.4 eV, 1.1 at 7.9 eV and 0.88 at 9.0 eV."]}, "run_times": {"this_property": ["HSE06 single point with band energies (78 atoms, 4 k-points, bands at 7 k-points): 95 s on 32 vCPUs (Intel Xeon).", "r²SCAN single point with independent-particle optics (78 atoms, 20 k-points, 516 bands, k·p interpolation between the k-points): 4.8 min on 16 vCPUs (Intel Xeon).", "r²SCAN single point with independent-particle optics (78 atoms, 20 k-points, 1 k-point for the optics, 141 empty bands): 1.7 min on 16 vCPUs (Intel Xeon).", "Together these used 2.6 vCPU-hours."]}}